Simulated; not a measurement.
{"formula": "Sr2TiPd3Sb4", "space_group": "P-4m2", "property": "relaxed structure and formation energy", "method": {"name": "r²SCAN", "program": "dft", "known_error": "On compounds other than oxides and halides in our tests, it missed measured formation enthalpies by 0.06 eV per atom and volumes by 1.6% on average. Its competing phases and elements may have used any of our builds. Put on one zero, their energies agreed within 0.13 meV per atom in nine of ten, but about one magnetic run in fifty ended in another state."}, "notes": ["A learned potential took the relaxation's first steps, and DFT finished it. No distortion of lower symmetry was looked for, except any that an order of spins or orbitals brings, so the crystal may be unstable against one.", "The values with spin–orbit coupling rest on a further run, with no atom moved and the spins started along c. All the others leave it out.", "The hull is built from a list of measured and predicted phases of these elements, in the same method. Most of those were relaxed by a learned potential and then loosely by DFT, which in a few left the potential's cell as it was.", "In our tests the cohesive energies of 22 transition metals missed by 0.4 eV per atom on average, and a compound carries its elements' errors in proportion.", "The states at the Fermi level are averaged over about 0.1 eV.", "A label such as Pd1 counts that element's sites, in the structure's order.", "Our list of phases has no other structure of this formula, so none was compared.", "r²SCAN can give a metal moments that are too large, or that the real one lacks, and can choose the wrong order."], "caution": "Some of these results are doubtful; see the notes after them.", "structure": {"cell": {"a": 4.567, "c": 11.431}, "sites": [["Sr", "2g", 0, 0.5, 0.2577], ["Ti", "1a", 0, 0, 0], ["Pd", "1b", 0.5, 0.5, 0], ["Pd", "2g", 0, 0.5, 0.6304], ["Sb", "1c", 0.5, 0.5, 0.5], ["Sb", "1d", 0, 0, 0.5], ["Sb", "2g", 0, 0.5, 0.8663]], "relaxed_in": "r²SCAN", "before_relaxation": {"source": "a calculated one from the Alexandria database", "space_group": "P-4m2", "cell": {"a": 4.571, "c": 11.593}, "sites": [["Sr", "2g", 0, 0.5, 0.2555], ["Ti", "1a", 0, 0, 0], ["Pd", "1b", 0.5, 0.5, 0], ["Pd", "2g", 0, 0.5, 0.634], ["Sb", "1c", 0.5, 0.5, 0.5], ["Sb", "1d", 0, 0, 0.5], ["Sb", "2g", 0, 0.5, 0.8666]]}}, "values": {"formation_energy_eV_per_atom": -0.825, "energy_above_hull_meV_per_atom": 27, "cohesive_energy_eV_per_atom": 3.9, "band_gap_eV": 0.0, "states_at_fermi_level_per_eV_per_atom": 0.29, "unenhanced_sommerfeld_coefficient_mJ_per_K2_per_mol_of_atoms": 0.68, "density_g_per_cm3": 7.17, "volume_Å3_per_atom": 23.85, "magnetic_order": "antiferromagnetic", "kind_of_order_is_decided_in_this_method": false, "net_moment_μB_per_formula_unit": 0.0, "formation_energy_with_spin_orbit_eV_per_atom": -0.821, "band_gap_with_spin_orbit_eV": 0.0, "states_at_fermi_level_with_spin_orbit_per_eV_per_atom": 0.29, "dimensions_of_bonding": 3, "is_polar": false, "nearest_neighbours_Å": {"Pd–Sb": 2.7, "Ti–Sb": 2.75, "Sr–Pd": 3.47}, "neighbours": {"Sr": "6 Pd (4 at 3.47 and 2 at 3.73 Å), 8 Sb (4 at 3.53 and 4 at 3.59 Å) and 2 Ti at 3.73 Å", "Ti": "4 Sb at 2.75 Å, 4 Pd at 3.23 Å and 4 Sr at 3.73 Å", "Pd1": "4 Sb at 2.75 Å, 4 Ti at 3.23 Å and 4 Sr at 3.73 Å", "Pd2": "5 Sb (1 at 2.70 and 4 at 2.73 Å) and 4 Sr at 3.47 Å", "Sb1 and Sb2": "4 Pd at 2.73 Å, 4 Sb at 3.23 Å and 4 Sr at 3.59 Å [distorted cuboctahedron]", "Sb3": "3 Pd (1 at 2.70 and 2 at 2.75 Å), 2 Ti at 2.75 Å and 4 Sr at 3.53 Å"}, "lowest_mixture_of_other_formulas": [{"formula": "Ti3Pd4Sb4", "space_group": "I-42m", "share_of_atoms": 0.367, "formation_energy_eV_per_atom": -0.656, "structure_is_from": "OQMD"}, {"formula": "SrPd2Sb2", "space_group": "P4/nmm", "share_of_atoms": 0.25, "formation_energy_eV_per_atom": -0.828, "structure_is_from": "the Materials Project"}, {"formula": "SrSb", "space_group": "P-62m", "share_of_atoms": 0.2, "formation_energy_eV_per_atom": -1.17, "structure_is_by_analogy": true}, {"formula": "Sr3Pd4Sb4", "space_group": "Immm", "share_of_atoms": 0.183, "formation_energy_eV_per_atom": -0.929, "structure_is_from": "Alexandria"}], "energy_above_that_mixture_meV_per_atom": 27}, "notes_on_the_results": {"notes": ["The formation energy is relative to fcc Sr (ferromagnetic in r²SCAN, unlike the real metal; the moments lower that metal by about 8 meV per Sr atom), ω-Ti (lower in r²SCAN than its usual form), fcc Pd (ferromagnetic in r²SCAN, unlike the real metal; the moments lower that metal by about 10 meV per Pd atom) and rhombohedral Sb.", "The magnetic order is undecided, since the lowest states are too close to rank with confidence.", "Its electrons could fill whole bands, but these overlap the next by at least 0.82 eV."]}, "run_times": {"relaxation_and_ground_state": ["The learned potential PET-MAD, first guess at the structure, which DFT may not use (10 atoms): 10 s on 4 vCPUs (AMD EPYC).", "r²SCAN single point, 6 runs (10 atoms): from 14 s (36 k-points, spin-polarised) to 32 s (200 k-points, spin-polarised, light settings) on 4 vCPUs, summing to 2.4 min.", "r²SCAN single point, 5 runs (spin-polarised): from 18 s (10 atoms, 512 k-points) to 99 s (40 atoms, 64 k-points, light settings) on 16 vCPUs (AMD EPYC), summing to 3.4 min.", "r²SCAN relaxation (10 atoms, 192 k-points, spin-polarised, 5 steps): 28 s on 16 vCPUs (AMD EPYC).", "r²SCAN single point, 4 runs (20 atoms, spin-polarised, light settings): from 96 s (108 k-points) to 4.9 min (100 k-points) on 16 vCPUs (AMD EPYC), summing to 13 min.", "r²SCAN single point with band energies (20 atoms, 256 k-points, bands at 57 k-points, spin-polarised): 98 s on 16 vCPUs (AMD EPYC).", "r²SCAN single point with density of states (20 atoms, 50 k-points, 400-point k-mesh for the density of states, spin-polarised): 60 s on 16 vCPUs (AMD EPYC).", "r²SCAN+SOC single point with density of states (20 atoms, 50 k-points, 400-point k-mesh for the density of states): 2.0 min on 16 vCPUs (AMD EPYC).", "Together these used 5.8 vCPU-hours."]}}